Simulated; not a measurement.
{"material": "amorphous SiO₂/largely crystalline HfO₂ with an oxide layer of 75% Nd and 25% Sr", "family": "dipole layers between amorphous silica and largely crystalline hafnia", "design": {"dopant": "Nd", "codopant": "Sr", "share": 25}, "added_cations_1e14_per_cm2": {"Nd": 5.44, "Sr": 1.81}, "method": "Learned potentials made this structure. NEP89 quenched the two films, and PET-MAD relaxed them, and then, with every mass set to 25 u, melted the middle of the stack at 5000 K, held it at 3200 K for 4.5 ps, cooled it to 1400 K in 9 ps and then to 100 K, and relaxed it. r²SCAN in our DFT code at 500 eV (PAW, Γ point, dipole correction) then relaxed it for up to 12 steps, towards 0.12 eV/Å. Atoms tagged 0 stayed where the potentials put them, and those tagged 2 moved as one body. The undoped stacks' and crystalline oxides' values were calculated beforehand in our DFT code, with the same PAW files. A threshold shift is the vacuum step of a blank, which is the same stack with a layer of HfO₂, less this stack's. The learned potential is poor for open 4f shells, so it melted La in place of Nd, and only the DFT relaxation tells the two apart. There Nd is trivalent, with its 4f electrons held in the core, so their levels are left out of the gap.", "check_against_measurements": "This method missed its check: for six elements, differences between mean shifts were 0.32 V off, where 0.25 was allowed and predicting no change gives 0.44. That supports a large change's direction, and not its size. The other quantities are unchecked. No measured shift was compared for Nd. Measured with Sr alone, in other stacks: the most negative of five caps of unknown dose (Kirsch et al., Applied Physics Letters, 2008), whose shifts were 0.25 to 0.6 V in size (Sivasubramani et al., VLSI Symposium 2007).", "limits": "There is no silicon channel, gate metal or fixed charge, and the layer was put at the interface by hand. The potentials have no explicit long-range electrostatics. PET-MAD's energies favour large dipoles more than r²SCAN's do, so it probably exaggerates differences between layers. The slab's free faces can set its gap. The melt's height is fixed by an assumed volume for each oxide, which the added thickness mostly repeats.", "note": "This is one small glass. Its step scatters from glass to glass by 0.6 to 1.2 V, depending on the layer, so only the mean of many is a prediction. A state's shares are as our DFT code divides it among the atoms, and another division would give other shares.", "caution": "Some of these results are doubtful; see the notes after them.", "zero_of_the_shifts": "The blank only adds HfO₂ to HfO₂, which should shift nothing, yet its vacuum step lies 0.26 ± 0.05 V from that of the stack with no layer, for an unknown cause. So the zero of these shifts is unsure by about that much, and those from the blank were mostly more negative than the measured ones.", "threshold_shift_of_all_cells_V": {"mean": -0.916, "standard_error": 0.079, "cells": 127, "mean_from_the_stack_with_no_layer": -0.652}, "r2SCAN": {"vacuum_step_hafnia_less_silica_eV": -1.465, "slab_gap_eV": 3.987, "highest_filled_state_shares": {"Si": 0.03, "O": 0.95, "Hf": 0.0, "Nd": 0.01, "Sr": 0.01}, "lowest_empty_state_shares": {"Si": 0.0, "O": 0.4, "Hf": 0.59, "Nd": 0.01, "Sr": 0.0}, "threshold_shift_V": -0.557, "largest_force_left_eV_per_angstrom": 0.162, "dopants": {"Nd": {"effective_coordination_number": 4.86, "oxygen_bond_angstrom": 2.369, "share_of_its_oxygens_on_Si": 0.71, "share_of_its_oxygens_on_Hf": 0.29}, "Sr": {"effective_coordination_number": 5.64, "oxygen_bond_angstrom": 2.512, "share_of_its_oxygens_on_Si": 0.64, "share_of_its_oxygens_on_Hf": 0.45}}, "Si_O_Si_bridges": 39, "oxygens_on_one_Si": 18, "O_O_bonds": 0}, "structure_from_the_learned_potentials": {"cell_angstrom": [10.5, 10.5, 30.0], "elements": "Si O Si O Si O Si Si O O O Si O Si O O O Si O O O O Si O Si O O O O Si O O O O O O Si Si Si Si Si O O O O O Si O O O O O O O O O Si O O O Si Si O O O Si O Si O O Si Si O O Hf Hf O O Hf O Hf O O O O Hf Hf O Hf O Hf O O Hf O O O O O Hf O Hf O O O O Hf O O O O Hf O O Hf O O Hf Hf O O Hf O Hf Hf O Hf O O O Hf O O O Hf O O O O O O Hf Hf O Nd O Nd Nd Sr O O Nd O O O O Nd O Nd O O Sr O", "tags": "0101000011111101111111011001100100101110100001111000001000010100110100101212211221211221122211122111212111112212111122111222121212212212221212221111111111111111111", "positions_angstrom": [[3.743, 9.258, 7.573], [5.645, 3.538, 11.015], [0.996, 9.025, 6.732], [3.715, 3.256, 14.0], [5.669, 6.847, 7.739], [3.729, 0.395, 7.787], [1.188, 6.043, 6.412], [9.689, 3.949, 6.181], [6.526, 0.018, 14.947], [5.204, 1.142, 17.138], [1.196, 2.102, 10.873], [8.694, 1.324, 9.678], [1.523, 7.52, 10.628], [1.505, 3.674, 10.918], [6.398, 7.084, 9.164], [10.145, 8.875, 12.461], [3.052, 3.95, 10.426], [7.478, 5.495, 12.859], [0.356, 4.572, 10.19], [9.01, 0.19, 10.782], [6.046, 5.905, 13.467], [1.584, 4.286, 14.961], [3.985, 4.706, 6.534], [1.805, 10.167, 10.464], [2.592, 4.341, 13.642], [5.349, 4.508, 5.608], [6.988, 3.467, 7.442], [8.321, 2.657, 10.573], [5.02, 8.8, 17.105], [10.188, 5.199, 8.846], [9.614, 4.097, 7.808], [1.44, 4.157, 12.457], [8.946, 6.193, 9.131], [3.477, 3.138, 6.772], [0.273, 5.242, 17.006], [4.702, 2.614, 8.854], [7.04, 2.81, 11.644], [7.518, 9.313, 14.435], [4.315, 2.875, 10.382], [4.295, 1.884, 7.469], [2.174, 0.891, 11.42], [2.595, 9.152, 6.424], [4.532, 5.652, 7.784], [8.241, 4.316, 5.476], [0.747, 9.041, 8.342], [3.735, 1.497, 11.072], [1.411, 5.655, 15.897], [8.364, 8.288, 10.523], [0.846, 6.856, 14.954], [8.18, 1.117, 6.437], [0.695, 7.567, 6.065], [9.844, 1.242, 8.447], [0.072, 10.287, 6.243], [0.232, 5.026, 5.595], [3.117, 10.462, 16.043], [2.716, 5.594, 6.008], [6.854, 4.629, 6.29], [5.634, 1.477, 6.657], [7.288, 1.22, 8.848], [7.605, 3.879, 12.725], [9.772, 1.103, 6.795], [8.828, 9.348, 11.689], [5.046, 8.304, 7.237], [3.22, 8.6, 8.966], [7.276, 6.044, 11.277], [7.791, 6.897, 10.013], [6.85, 6.189, 6.8], [1.731, 8.771, 9.657], [0.929, 5.877, 8.023], [10.278, 2.436, 5.997], [4.286, 10.255, 17.104], [7.044, 1.832, 7.352], [6.741, 6.666, 18.683], [3.031, 3.088, 22.512], [5.412, 1.426, 19.284], [1.782, 6.58, 24.098], [5.885, 4.835, 24.522], [9.57, 6.593, 18.943], [2.656, 10.118, 20.373], [0.636, 4.831, 24.525], [1.783, 3.082, 24.098], [4.112, 1.328, 20.852], [8.28, 3.082, 22.512], [6.623, 2.995, 18.848], [1.625, 1.391, 20.599], [9.694, 8.33, 22.994], [7.032, 3.083, 24.099], [6.934, 4.881, 20.502], [2.707, 3.136, 20.355], [0.638, 8.331, 24.518], [4.445, 8.334, 22.994], [5.559, 10.084, 22.709], [4.22, 6.593, 18.923], [5.506, 4.863, 18.955], [4.069, 3.104, 18.875], [0.638, 1.333, 24.521], [8.279, 6.586, 22.512], [9.417, 1.344, 20.782], [1.676, 8.131, 20.191], [5.489, 8.259, 19.097], [3.078, 4.836, 24.47], [8.09, 6.59, 20.371], [0.308, 6.579, 22.709], [6.862, 1.358, 20.756], [4.178, 8.428, 20.79], [1.259, 10.179, 18.852], [7.941, 10.096, 20.477], [9.404, 8.396, 20.852], [0.31, 3.083, 22.708], [3.029, 10.082, 22.51], [9.282, 3.095, 18.807], [9.695, 4.831, 22.995], [1.658, 5.05, 20.153], [4.162, 4.8, 20.838], [0.126, 1.382, 19.004], [10.203, 1.074, 16.971], [8.329, 1.336, 24.47], [1.781, 10.081, 24.095], [0.008, 8.525, 19.016], [1.36, 3.031, 18.694], [3.912, 10.271, 18.772], [9.695, 1.333, 22.994], [5.887, 1.333, 24.524], [7.031, 6.584, 24.097], [8.009, 3.094, 20.414], [3.08, 8.333, 24.469], [2.962, 6.581, 20.451], [3.079, 1.335, 24.463], [6.899, 8.3, 20.609], [8.326, 4.834, 24.467], [4.445, 4.834, 22.995], [9.448, 4.779, 20.817], [8.33, 8.333, 24.47], [8.279, 10.084, 22.513], [0.042, 4.688, 18.942], [5.559, 3.083, 22.71], [3.03, 6.583, 22.512], [5.888, 8.336, 24.521], [6.542, 10.164, 18.891], [0.306, 10.082, 22.708], [8.846, 6.084, 13.471], [4.447, 1.333, 22.993], [7.033, 10.083, 24.099], [5.558, 6.585, 22.707], [3.644, 3.351, 16.444], [0.108, 8.401, 17.077], [0.494, 6.767, 12.599], [7.874, 0.557, 16.861], [9.009, 6.834, 15.975], [9.137, 10.106, 18.849], [2.277, 0.559, 12.966], [4.743, 0.42, 13.308], [7.082, 7.935, 15.11], [8.937, 9.738, 15.187], [5.348, 4.681, 16.979], [4.565, 8.67, 12.796], [0.764, 9.989, 15.616], [2.875, 5.733, 16.534], [4.642, 6.847, 11.808], [7.62, 9.368, 12.798], [6.493, 1.446, 12.237], [4.936, 6.799, 15.5], [3.088, 5.856, 13.308]]}, "structure_after_r2SCAN": {"cell_angstrom": [10.5, 10.5, 30.0], "elements": "Si O Si O Si O Si Si O O O Si O Si O O O Si O O O O Si O Si O O O O Si O O O O O O Si Si Si Si Si O O O O O Si O O O O O O O O O Si O O O Si Si O O O Si O Si O O Si Si O O Hf Hf O O Hf O Hf O O O O Hf Hf O Hf O Hf O O Hf O O O O O Hf O Hf O O O O Hf O O O O Hf O O Hf O O Hf Hf O O Hf O Hf Hf O Hf O O O Hf O O O Hf O O O O O O Hf Hf O Nd O Nd Nd Sr O O Nd O O O O Nd O Nd O O Sr O", "tags": "0101000011111101111111011001100100101110100001111000001000010100110100101212211221211221122211122111212111112212111122111222121212212212221212221111111111111111111", "positions_angstrom": [[3.743, 9.258, 7.573], [5.617, 3.694, 10.928], [0.996, 9.025, 6.732], [3.984, 3.43, 13.641], [5.669, 6.847, 7.739], [3.729, 0.395, 7.787], [1.188, 6.043, 6.412], [9.689, 3.949, 6.181], [6.755, 0.637, 14.718], [5.673, 2.129, 16.689], [1.145, 2.101, 10.819], [8.698, 1.407, 9.658], [1.476, 7.485, 10.488], [1.477, 3.67, 10.893], [6.398, 7.084, 9.164], [10.154, 8.807, 12.274], [2.985, 3.941, 10.331], [7.579, 5.636, 12.872], [0.322, 4.598, 10.218], [9.136, 0.32, 10.75], [6.203, 6.185, 13.53], [2.126, 4.694, 14.84], [3.985, 4.706, 6.534], [1.869, 10.145, 10.516], [2.818, 4.486, 13.35], [5.349, 4.508, 5.608], [6.988, 3.467, 7.442], [8.317, 2.792, 10.489], [5.349, 9.795, 16.82], [10.188, 5.199, 8.846], [9.614, 4.097, 7.808], [1.469, 4.1, 12.458], [8.946, 6.193, 9.131], [3.477, 3.138, 6.772], [0.861, 6.065, 16.706], [4.702, 2.614, 8.854], [7.017, 2.968, 11.54], [7.85, 10.012, 14.259], [4.296, 2.942, 10.36], [4.295, 1.884, 7.469], [2.149, 0.939, 11.404], [2.595, 9.152, 6.424], [4.532, 5.652, 7.784], [8.241, 4.316, 5.476], [0.747, 9.041, 8.342], [3.708, 1.57, 11.101], [1.958, 6.218, 15.519], [8.288, 8.454, 10.368], [1.282, 7.24, 14.479], [8.18, 1.117, 6.437], [0.695, 7.567, 6.065], [9.844, 1.242, 8.447], [0.072, 10.287, 6.243], [0.232, 5.026, 5.595], [3.573, 11.403, 15.581], [2.716, 5.594, 6.008], [6.854, 4.629, 6.29], [5.634, 1.477, 6.657], [7.288, 1.22, 8.848], [7.55, 4.013, 12.681], [9.772, 1.103, 6.795], [8.89, 9.436, 11.554], [5.046, 8.304, 7.237], [3.22, 8.6, 8.966], [7.346, 6.216, 11.307], [7.818, 6.986, 9.972], [6.85, 6.189, 6.8], [1.734, 8.786, 9.637], [0.929, 5.877, 8.023], [10.278, 2.436, 5.997], [4.694, 11.272, 16.716], [7.044, 1.832, 7.352], [7.198, 7.664, 18.311], [3.47, 4.099, 22.076], [5.853, 2.417, 18.882], [2.222, 7.591, 23.662], [6.325, 5.846, 24.086], [10.011, 7.554, 18.472], [3.049, 11.114, 19.928], [1.075, 5.842, 24.089], [2.222, 4.093, 23.662], [4.556, 2.37, 20.436], [8.72, 4.093, 22.077], [7.066, 3.964, 18.453], [2.062, 2.354, 20.198], [10.133, 9.341, 22.558], [7.472, 4.094, 23.663], [7.4, 5.87, 20.087], [3.172, 4.102, 19.919], [1.077, 9.342, 24.083], [4.884, 9.346, 22.558], [5.999, 11.095, 22.273], [4.669, 7.563, 18.473], [5.978, 5.845, 18.564], [4.51, 4.101, 18.391], [1.077, 2.344, 24.085], [8.719, 7.597, 22.076], [9.85, 2.3, 20.331], [2.13, 9.098, 19.664], [5.956, 9.22, 18.723], [3.518, 5.847, 24.035], [8.56, 7.59, 19.941], [0.748, 7.59, 22.273], [7.3, 2.331, 20.348], [4.614, 9.436, 20.344], [1.646, 11.172, 18.408], [8.395, 11.076, 20.031], [9.875, 9.395, 20.394], [0.75, 4.094, 22.272], [3.468, 11.093, 22.075], [9.712, 4.1, 18.414], [10.134, 5.842, 22.559], [2.132, 6.033, 19.782], [4.625, 5.791, 20.41], [0.536, 2.381, 18.553], [10.564, 2.102, 16.545], [8.769, 2.347, 24.034], [2.22, 11.092, 23.66], [0.449, 9.495, 18.486], [1.78, 3.993, 18.365], [4.25, 11.455, 18.326], [10.134, 2.344, 22.559], [6.326, 2.344, 24.088], [7.47, 7.595, 23.661], [8.44, 4.071, 19.994], [3.519, 9.344, 24.033], [3.412, 7.573, 20.01], [3.518, 2.346, 24.028], [7.356, 9.298, 20.233], [8.766, 5.845, 24.031], [4.884, 5.845, 22.559], [9.891, 5.802, 20.424], [8.769, 9.344, 24.035], [8.718, 11.095, 22.077], [0.511, 5.65, 18.614], [5.998, 4.094, 22.274], [3.469, 7.594, 22.076], [6.327, 9.347, 24.085], [6.941, 11.144, 18.483], [0.746, 11.093, 22.273], [8.986, 6.128, 13.449], [4.886, 2.344, 22.557], [7.472, 11.094, 23.664], [5.998, 7.596, 22.271], [4.449, 4.248, 15.939], [0.638, 9.305, 16.557], [0.564, 6.755, 12.392], [8.27, 1.492, 16.422], [9.572, 7.508, 15.7], [9.517, 11.024, 18.334], [2.177, 0.718, 12.985], [4.783, 0.746, 13.299], [7.654, 8.694, 15.146], [9.266, 10.742, 14.748], [6.024, 5.652, 16.606], [4.74, 8.939, 13.088], [1.119, 11.044, 15.183], [3.454, 6.432, 16.035], [4.902, 7.168, 11.885], [7.737, 9.661, 12.671], [6.477, 1.585, 12.062], [5.425, 7.777, 15.355], [3.204, 5.925, 12.722]]}, "notes_on_the_results": {"known_limit": "Where our DFT code holds a lanthanide's 4f shell in the core, it uses pslibrary's PAW files with an added f projector. That projector was set by agreement with VASP, so a repeat in VASP isn't wholly independent. "}, "run_times": ["melt and quench of 2 cells with the learned potential PET-MAD, 64 runs (163 atoms): 2,033 to 6,012 s each on 4 vCPUs (AMD EPYC, Intel Xeon).", "r²SCAN relaxation in our DFT code, 127 runs (163 atoms): 137 to 803 s each on 16 vCPUs (AMD EPYC, Intel Xeon).", "HSE06 single point in our DFT code, 4 runs (163 atoms): 498 to 912 s each on 16 vCPUs (AMD EPYC, Intel Xeon)."]}